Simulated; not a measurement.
{"formula": "Bi2GeO5", "space_group": "Cmc2_1", "property": "core-level binding energy in X-ray photoemission", "of": {"line": "O 1s"}, "method": {"name": "HSE06 without the valence electrons' spin–orbit coupling, with a core electron taken out of one atom in a supercell of 64 atoms, and the valence electrons relaxed (ΔSCF)", "program": "dft", "known_error": "In our tests without moments, this calculation in HSE06 missed 25 measured lines of B to Ti by 0.45 eV on average, mostly on the low side."}, "notes": ["The hole leaves the supercell charged. The DFT code adds 0.44 eV for its periodic images, with the electrons' permittivity of 4.6 to 5.0 that it gives in r²SCAN.", "Counted from the valence band's top, an energy tells as much of that top as of the atom's charge, and a spectrum that is counted from the Fermi level would lie higher.", "The sites of O are numbered as the structure lists them, and a value without a site is the mean over its atoms.", "The energies are the calculation's own, with no measured line to set their scale. In the supercell, the DFT code's search for a lower state of the electrons was off. Satellites, vibrations and surfaces are left out.", "The remaining notes are on the crystal's structure and ground state.", "With spin–orbit coupling a gap in r²SCAN is usually too narrow, so it needn't be nearer the real one than the gap without."], "caution": "The crystal's structure or ground state is in some doubt; see the notes after the results.", "values": {"binding_energy_from_the_valence_band_top_eV": 527.2, "binding_energy_from_the_valence_band_top_by_site_eV": {"O1": 528.2, "O2": 527.16, "O3": 526.73}, "counted_from": "the valence band's top"}, "structure": {"cell": {"a": 15.722, "b": 5.519, "c": 5.401}, "sites": [["Bi", "8b", 0.1684, 0.2193, 0], ["Ge", "4a", 0, 0.3138, 0.4578], ["O", "4a", 0, 0.4163, 0.7719], ["O", "8b", 0.0959, 0.1682, 0.4065], ["O", "8b", 0.2481, 0.0146, 0.7236]], "relaxed_in": "r²SCAN", "starting_structure": "a calculated one from the Materials Project"}, "ground_state": {"method": "r²SCAN", "program": "dft", "energy_above_hull_meV_per_atom": 9, "magnetic_order": "none"}, "notes_on_the_results": {"notes": ["The same calculation in plain r²SCAN gives a mean of 528.43 eV. Part of that difference is the core's own, and alike in all of the element's crystals.", "The remaining notes are on the crystal's structure and ground state.", "Learned potentials relaxed some other structures of this formula and put them higher, and DFT didn't calculate them, so one may still be lower.", "Without spin–orbit coupling, a wide gap in r²SCAN of an oxide of Bi is typically within about 10% of the measured edge of absorption."]}, "run_times": {"this_property": ["HSE06 single point (16 atoms, 24 k-points): 28 s on 16 vCPUs (AMD EPYC).", "r²SCAN DFPT permittivity and Born charges with their ground state (16 atoms, 36 k-points, 36-point k-mesh for the density and further k-points of its own for the field's response): 14 s on 16 vCPUs (AMD EPYC).", "pydefect, image-charge correction: 1 s on 4 vCPUs (AMD EPYC).", "HSE06 ΔSCF core-level binding energy from a ground state and a spin-polarised core-hole run, 3 runs (64 atoms, 6 k-points): 15 min each on 32 vCPUs (AMD EPYC), summing to 45 min.", "r²SCAN single point (16 atoms, 24 k-points): 11 s on 4 vCPUs (AMD EPYC).", "r²SCAN ΔSCF core-level binding energy from a ground state and a spin-polarised core-hole run, 3 runs (64 atoms, 6 k-points): 58 to 86 s each on 16 vCPUs (AMD EPYC), summing to 3.6 min.", "Together these used 25 vCPU-hours."]}}